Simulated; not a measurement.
{"formula": "MnZr4S8", "space_group": "F-43m", "property": "magnetic moments under pressure", "method": {"name": "r²SCAN, from cells of slightly less and more volume with the shape and atoms relaxed, at 0 K", "program": "dft", "known_error": "In our tests of r²SCAN on three strongly magnetic metals, the net moment's fall with pressure was within 12% of the measured one in two of them, but three times too small in YFe₂, and in 29 crystals whose d ln m/d ln V was 1 or more, another meta-GGA found no magnetic order in half, and typically differed by a factor of two in the rest."}, "notes": ["The remaining notes are on the crystal's structure and ground state.", "Without a U, r²SCAN can turn an insulating sulfide or selenide with moments into a metal, as r²SCAN did GaV₄S₈ in our tests, though most such metals had no gap in HSE06 either.", "r²SCAN can give a metal moments that are too large, or that the real one lacks, and can choose the wrong order."], "values": {"log_moment_slope_with_log_volume": 0.59, "hydrostatic_bulk_modulus_GPa": 59.5}, "structure": {"cell": {"a": 10.541}, "sites": [["Mn", "4a", 0, 0, 0], ["Zr", "16e", 0.3804, 0.3804, 0.3804], ["S", "16e", 0.1309, 0.1309, 0.1309], ["S", "16e", 0.6215, 0.6215, 0.6215]], "relaxed_in": "r²SCAN", "starting_structure": "a calculated one, made by putting other elements into a structure from the Materials Project or the Crystallography Open Database and relaxing it with the learned potential PET-OMat"}, "ground_state": {"method": "r²SCAN", "program": "dft", "energy_above_hull_meV_per_atom": 14, "magnetic_order": "antiferromagnetic"}, "notes_on_the_results": {"notes": ["With 2% less and more volume (steps of 0.02 in ln V), and the shape and atoms relaxed, in the same magnetic order, the pressure changes by +1.24 and −1.14 GPa, which is a bulk modulus of 59.5 GPa.", "The integral of the spin density's size, which is 0.39 μB per atom, changes by −0.97% when squeezed and by +1.38% when stretched, so d ln m/d ln V is 0.59."]}, "run_times": {"this_property": ["r²SCAN relaxation in a fixed cell, 5 runs (26 atoms, 150 k-points, spin-polarised): from 45 s (1 step) to 82 s (5 steps) on 16 vCPUs (AMD EPYC), summing to 4.9 min."]}}